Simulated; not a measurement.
{"material": "amorphous Ge₂₇Se₄₅Te₂₈", "nominal_atomic_percent": {"Ge": 27.0, "Se": 45.0, "Te": 28.0}, "how_its_cells_were_made": "A learned potential (a NEP) cooled 6 melts of about 100 atoms (starting temperature 1200 K) at 0.7 K/ps, under 0.3 GPa, and another, PET-MAD, annealed them. VASP, in r²SCAN+rVV10 without spin, then relaxed each glass's atoms and volume at 0 K. The melts were cooled under a load, which was chosen to bring six trial glasses near their measured densities. So fast a quench leaves more disorder than a real glass has, and the composition may really crystallise or unmix.", "cell": "Number 2 of 6. One cell's values scatter about the glass's.", "atoms_in_the_cell": {"Ge": 27, "Se": 45, "Te": 28}, "structure": {"method": "A learned potential's quench, last relaxed in r²SCAN+rVV10 by our DFT code.", "cubic_cell_side_angstrom": 14.913, "positions_angstrom": {"Ge": [[14.03, 11.09, 2.37], [6.91, 13.95, 1.56], [5.6, 8.52, 4.2], [8.87, 13.05, 8.07], [1.09, 12.31, 5.29], [6.52, 5.39, 12.88], [3.24, 5.67, 14.83], [8.72, 8.1, 11.8], [13.88, 12.11, 8.45], [6.66, 6.4, 9.46], [9.85, 6.1, 14.62], [1.58, 3.81, 8.85], [10.27, 0.42, 1.73], [5.61, 13.64, 12.92], [4.3, 5.48, 7.1], [10.41, 4.49, 9.07], [13.59, 9.76, 5.81], [6.16, 14.64, 9.68], [3.21, 5.85, 3.37], [8.13, 8.08, 2.57], [7.88, 11.67, 10.79], [0.83, 8.61, 0.09], [13.87, 11.28, 13.63], [13.88, 5.19, 9.22], [4.51, 0.35, 3.07], [3.15, 0.13, 6.25], [11.91, 6.89, 6.93]], "Se": [[8.6, 13.95, 10.37], [9.34, 2.48, 2.54], [5.9, 0.82, 11.9], [12.53, 3.42, 9.96], [3.14, 8.04, 0.1], [14.57, 8.78, 2.17], [11.0, 13.66, 7.29], [8.34, 10.81, 8.62], [0.94, 12.51, 2.92], [6.06, 1.28, 1.51], [9.22, 8.26, 0.48], [10.36, 6.46, 12.33], [6.58, 7.77, 12.83], [5.05, 1.17, 5.24], [12.71, 12.1, 0.64], [11.2, 4.7, 6.67], [12.74, 7.29, 9.14], [12.53, 11.19, 4.23], [1.03, 1.46, 13.12], [3.94, 3.72, 8.64], [6.97, 6.53, 3.91], [13.57, 7.44, 5.31], [12.42, 10.35, 7.75], [4.24, 4.72, 12.9], [4.7, 5.12, 1.68], [8.97, 13.57, 2.68], [3.74, 4.35, 5.11], [1.0, 10.08, 6.07], [1.2, 10.79, 14.19], [10.04, 8.32, 6.3], [8.58, 7.81, 9.47], [6.69, 5.67, 7.23], [6.43, 9.7, 2.29], [6.04, 9.73, 6.19], [3.38, 12.75, 5.62], [0.17, 4.74, 7.17], [7.13, 4.47, 10.79], [7.41, 12.99, 14.37], [5.56, 11.77, 11.4], [3.27, 8.12, 4.05], [5.18, 12.98, 2.86], [0.91, 5.25, 10.62], [14.59, 13.61, 6.7], [3.58, 13.58, 14.17], [14.34, 13.07, 12.05]], "Te": [[0.7, 5.43, 2.71], [1.05, 4.3, 0.21], [12.23, 2.05, 13.74], [12.17, 13.68, 9.58], [10.33, 0.11, 14.04], [7.92, 11.29, 5.29], [2.14, 1.26, 2.51], [10.37, 5.38, 3.24], [0.68, 11.63, 10.38], [9.43, 10.51, 12.54], [3.4, 7.83, 7.61], [7.18, 13.8, 6.28], [7.94, 4.32, 14.79], [12.57, 0.04, 2.97], [7.08, 1.79, 8.15], [4.5, 7.7, 10.14], [9.61, 1.94, 5.12], [3.1, 0.11, 8.87], [14.39, 7.12, 13.37], [14.32, 1.02, 0.29], [1.13, 1.35, 5.2], [12.34, 2.09, 4.86], [10.54, 8.24, 3.79], [3.24, 1.2, 14.34], [9.83, 1.92, 8.43], [0.7, 1.38, 9.14], [12.61, 9.19, 12.72], [11.97, 5.54, 1.06]]}}, "density": {"method": "The volume that VASP's r²SCAN+rVV10 gave after the learned potential's quench.", "known_error": "It was about 4% under the measured density in 32 chalcogenide glasses and films.", "g_per_cm3": 4.55}, "thermal_conductivity": {"method": "Calculated by the harmonic theory of Allen and Feldman, in r²SCAN+rVV10 without spin, by our plane-wave PAW DFT code. That relaxed the cell's atoms again at its volume, to 0.003 eV/Å, and found its force constants by perturbation theory, at 300 eV and Γ. They were interpolated to 4×4×4 wavevectors, with the long-ranged forces of the Born charges. A mode's diffusivity sums its couplings to the others by the heat flux, and we gave that sum's delta function a Gaussian's standard deviation of 0.35 meV, which is four spacings of the lower half of the modes. The modes have Bose–Einstein statistics, and the structure is frozen at every temperature. Anharmonicity, the long free paths of sound waves, any electrons' heat and a film's interfaces are left out.", "known_error": "It usually reads low, and it failed its check on changes. For about 35 chalcogenide glasses and films at room temperature, it gave a median of about 0.75 of the measured value, and 0.6 to 1.15 for eight in ten. Most bulk selenides read about 0.7, as did Ge₂Sb₂Te₅, the best-measured film, while one laboratory's films and two Te-rich glasses mostly read high. It followed the changes among bulk Ge–Ga–Se glasses, but among like tellurides it did worse than assuming none. Other temperatures are unchecked, and many such glasses soften or crystallise below 600 K.", "at_300_k_w_per_m_k": 0.124, "along_x_y_and_z_at_300_k_w_per_m_k": [0.126, 0.103, 0.142], "by_temperature_w_per_m_k": {"100 K": 0.113, "150 K": 0.119, "200 K": 0.121, "250 K": 0.123, "300 K": 0.124, "400 K": 0.124, "500 K": 0.125, "600 K": 0.125}}, "dielectric_response": {"method": "Perturbation theory in r²SCAN+rVV10 by our DFT code, on one shifted k-point, with the ions' part from the harmonic modes at Γ. One soft mode can dominate that part in a cell.", "known_error": "These weren't checked against measurements, and defect levels in a quenched cell's gap can inflate them. In 99 chalcogenide cells the electronic constant was a median 6% above that of a method in VASP, and the static one 9%.", "electronic_dielectric_constant": 7.96, "static_dielectric_constant": 12.7, "mean_born_charges_e": {"Ge": 2.34, "Se": -1.35, "Te": -0.09}}, "run_times": ["r²SCAN+rVV10 relaxation, perturbation theory with a field and Allen–Feldman sums in our DFT code (100 atoms): 2,903 s on 16 vCPUs (AMD EPYC)."]}